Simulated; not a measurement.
{"conductor": "Re (hcp)", "boundary": "(20-23)[1-210] symmetric tilt boundary", "disorientation_deg": 78, "series": ["The resistance of grain boundaries in Re (hcp): symmetric tilt about [1-210]", "The resistance of grain boundaries in Re (hcp): twins by 180° about the boundary's normal", "The resistance of the (20-23)[1-210] symmetric tilt boundary in hcp conductors"], "method": "Landauer transmission at zero bias between two semi-infinite perfect crystals, from plane-wave PAW DFT in our DFT code, in r²SCAN, PBEsol, LAK (the meta-GGA of Lebeda, Aschebrock and Kümmel) and PBEsol+SOC (with spin–orbit coupling), all on one structure. The junction's potential comes from a slab of 116 atoms, with about 15 Å or more of each crystal, k-points that span 38 Å or more, a Gaussian smearing of 0.1 eV and no search for lower electronic states. Each crystal's potential comes from a bulk run of its own. The plane waves fade out smoothly around 420 eV in r²SCAN, 330 eV in PBEsol, 570 eV in LAK and 330 eV in PBEsol+SOC. The conductance per area, G, is averaged over the electrons' energies at 300 K, with the atoms at rest, and is summed over 1,142 inequivalent k-points in r²SCAN, which the program refined. With G₁ and G₂ the perfect crystals' ballistic conductances, the specific resistance is 1/G − (1/G₁ + 1/G₂)/2, a formula that takes the arriving electrons' directions to be randomised. 1 fΩ m² is 10⁻¹⁵ Ω m². In r²SCAN, PBEsol, LAK and PBEsol+SOC we left out the program's second self-consistent run, at 300 K and on refined k-points.", "structure_found_by": "The clean boundary is flat, ordered and at 0 K. 817 trials on interatomic potentials, ranked by the learned potential PET-MAD, proposed its forms. r²SCAN relaxed the best in a periodic bicrystal, whose boundaries are about 12 Å apart, and this is the lowest that ended soundly, or the simplest that ties with it. It was then set between two perfect crystals at r²SCAN's lattice, which were held at the offset of that bicrystal's grains, and r²SCAN relaxed the 24 Å between them again, in a slab with about 7 Å or more of each.", "tests": "On 15 ordered grain boundaries in 11 conductors, 25 Å of each crystal in the slab changed the resistance by at most 0.5%. Relaxing a region about 10 Å thicker around each of those boundaries changed its resistance by at most 2%. As a second code, SIESTA with TBtrans repeated 200 of our smaller ordered boundaries in PBEsol, on the same structures and by the same formula. Of those, 95 had a guest, and 183 were drawn at random. It gave no result on 2 more. Our DFT code's whole resistance differed from SIESTA's by a median 1.3%, and by at most 20%.", "lab_check": "This method missed its lab check. As a share of what measured polycrystals show for each boundary crossed, which is itself uncertain by up to twofold, the median resistance of clean coincidence boundaries was about 90% in Al, 20% in Cu and 20% in Ni. Against less certain measurements it was about 50% in Au and 80% in Mo. Aluminium's coherent twin resisted 9 times as much as in its one measurement, in each of two programs. Earlier studies by this method missed too, as real boundaries in bulk metals resisted more than the calculated ones.", "results": {"r²SCAN": {"specific_resistance_fOhm_m2": 0.933, "conductance_per_fOhm_m2": 0.5811, "perfect_crystal's_ballistic_conductance_per_fOhm_m2": 1.27, "percent_of_channels_reflected": 54.2, "program's_estimate_of_the_k_sum's_error_in_the_conductance_percent": 0.7}, "PBEsol": {"specific_resistance_fOhm_m2": 0.89, "conductance_per_fOhm_m2": 0.6036, "perfect_crystal's_ballistic_conductance_per_fOhm_m2": 1.3, "percent_of_channels_reflected": 53.7, "program's_estimate_of_the_k_sum's_error_in_the_conductance_percent": 0.7}, "LAK": {"specific_resistance_fOhm_m2": 1.04, "conductance_per_fOhm_m2": 0.532, "perfect_crystal's_ballistic_conductance_per_fOhm_m2": 1.19, "percent_of_channels_reflected": 55.4, "program's_estimate_of_the_k_sum's_error_in_the_conductance_percent": 0.8}, "PBEsol+SOC": {"specific_resistance_fOhm_m2": 1.24, "conductance_per_fOhm_m2": 0.4425, "perfect_crystal's_ballistic_conductance_per_fOhm_m2": 0.984, "percent_of_channels_reflected": 55.0, "program's_estimate_of_the_k_sum's_error_in_the_conductance_percent": 0.9}}, "range_across_methods_as_percent_of_their_mean": 34.4, "resistivity_that_one_such_boundary_across_a_line_every_10_nm_would_add_uOhm_cm": {"r²SCAN": 9.33, "PBEsol": 8.9, "LAK": 10.4, "PBEsol+SOC": 12.4}, "copper_calculated_likewise": {"boundary": "Σ5 (210)[001] symmetric tilt boundary", "specific_resistance_fOhm_m2": {"r²SCAN": 0.142, "PBEsol": 0.14, "LAK": 0.146}, "this_boundary's_over_that": {"r²SCAN": 6.6, "PBEsol": 6.4, "LAK": 7.1}}, "the_boundary": {"about": "In r²SCAN, for the clean boundary in the periodic bicrystal. A bond joins atoms within 3.32 Å. An atom is disturbed if its neighbours lie, as a root mean square, over a tenth of the shortest bond from their places in either grain.", "lattice_constants_A": [2.758, 2.758, 4.462], "energy_J_m2": 1.491, "excess_volume_A3_per_A2": 0.18, "repeat's_area_A2": 31.6, "the_boundary's_plane_is": "a glide plane", "disturbed_atoms_per_nm2": 31.7, "net_bonds_missing_per_nm2": 3.2, "shortest_distances_A": {"bicrystal": {"Re–Re": 2.49}, "bulk": {"Re–Re": 2.74}}}, "its_electrons": {"method": "r²SCAN", "percent_reflected_at_0.15_eV_below_the_Fermi_level_at_it_and_0.15_eV_above": [55, 54, 53], "least_and_most_Bader_charge_e": {"between_the_crystals": {"Re": [-0.06, 0.05]}, "in_the_lower_crystal": {"Re": 0.0}}}, "structure": {"repeat_in_the_plane_A": [[2.7583, 0.0, 0.0], [-1.3791, 11.4451, 0.0]], "lower_crystal": {"fills_the_heights_below_A": 0.089, "vectors_A": [[-2.7583, 0.0, 0.0], [1.3791, -11.4451, 0.0], [1.3791, -4.9747, 0.9313]], "atoms_A": [["Re", 1.034, 4.23, 6.065], ["Re", 2.413, 6.468, 5.289]]}, "atoms_between_A": [["Re", 1.033, 11.186, 0.477], ["Re", 1.034, 8.453, 0.629], ["Re", -0.344, 6.212, 1.407], ["Re", -0.346, 3.487, 1.559], ["Re", 1.032, 1.24, 2.342], ["Re", -0.347, 9.949, 2.488], ["Re", 1.034, 7.698, 3.276], ["Re", 1.036, 4.969, 3.439], ["Re", 2.411, 2.747, 4.205], ["Re", 2.411, 0.003, 4.347], ["Re", -0.348, 9.187, 5.123], ["Re", -0.336, 6.451, 5.3], ["Re", 1.043, 4.236, 6.103], ["Re", 1.027, 1.532, 6.204], ["Re", 1.032, 10.685, 6.949], ["Re", 1.042, 7.943, 7.133], ["Re", -0.304, 5.713, 8.035], ["Re", 2.377, 3.039, 8.152], ["Re", 0.934, 0.785, 8.741], ["Re", -0.334, 9.429, 8.939], ["Re", 1.168, 7.319, 9.857], ["Re", 0.995, 4.449, 10.089], ["Re", 1.026, 11.015, 10.638], ["Re", 2.133, 2.186, 10.794], ["Re", -0.18, 8.894, 11.66], ["Re", -0.047, 6.07, 11.783], ["Re", 0.642, 0.347, 12.788], ["Re", 0.509, 3.171, 12.91], ["Re", 1.443, 7.909, 13.776], ["Re", 1.716, 5.293, 13.932], ["Re", 0.305, 10.171, 14.481], ["Re", 1.858, 1.596, 14.714], ["Re", 0.356, 3.706, 15.632], ["Re", 0.244, 6.507, 15.83], ["Re", 1.687, 8.761, 16.419], ["Re", 0.385, -0.01, 16.536], ["Re", 1.732, 2.22, 17.438], ["Re", 1.721, 4.963, 17.622], ["Re", 0.337, 7.254, 18.367], ["Re", 0.353, 9.959, 18.468], ["Re", 0.353, 0.729, 19.27], ["Re", 0.341, 3.465, 19.448], ["Re", 1.722, 5.725, 20.224], ["Re", 1.721, 8.469, 20.366], ["Re", 0.347, 10.692, 21.132], ["Re", 1.723, 1.975, 21.295], ["Re", 0.343, 4.226, 22.083], ["Re", 0.343, 6.963, 22.229], ["Re", -1.035, 9.21, 23.012], ["Re", 0.345, 0.489, 23.164], ["Re", 1.724, 2.73, 23.942], ["Re", 1.723, 5.464, 24.094]], "upper_crystal": {"fills_the_heights_above_A": 24.481, "vectors_A": [[2.7583, 0.0, 0.0], [-1.3791, 11.4451, 0.0], [-1.3791, 4.9747, 0.9313]], "atoms_A": [["Re", 0.345, 7.216, 18.35], ["Re", -1.034, 4.977, 17.574]]}}, "run_times": ["r²SCAN relaxation between two leads, in our DFT code (84 atoms): 15 s on one H100.", "r²SCAN transmission in our DFT code (116 atoms): 138 s on one H100.", "PBEsol transmission in our DFT code (116 atoms): 130 s on one H100.", "LAK transmission in our DFT code (116 atoms): 143 s on one H100.", "PBEsol+SOC transmission in our DFT code (116 atoms): 710 s on one H100."]}